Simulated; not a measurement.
{"formula": "Y2CoGe3", "space_group": "Pmm2", "property": "Bader charges", "method": {"name": "r²SCAN, with Bader's analysis of the density", "program": "our DFT code", "known_error": "In our tests on over 100 crystals, our DFT code's and VASP's mean charges of an element differed by 0.01 e in the median, and by about 0.3 e at most, in perchlorates, where our DFT code's match a calculation with all the electrons."}, "notes": ["Sites are numbered by element in the order of the structure's list, and are given only where an element's atoms differ by 0.05 e or more.", "A Bader charge is not an oxidation state: in a salt it's usually smaller, and in an alloy it also counts how the atoms share the space.", "Our own script averages the atoms' charges, and gives any maximum of the density on a bond between two like atoms of a non-metal or metalloid to those atoms.", "Electrons between the atoms, as in an electride, count as an atom's unless the density has a maximum there.", "The remaining notes are on the crystal's structure and ground state.", "r²SCAN puts the magnetic metals Cr, Fe and Co too low in energy beside many of their compounds, so one that has been made can seem unstable, most of all where that element is among its competing phases.", "r²SCAN can give a metal moments that are too large, or that the real one lacks, and can choose the wrong order."], "values": {"mean_charges_e": {"Y": 1.69, "Co": -0.69, "Ge": -0.9}, "charges_of_unlike_sites_e": {"Ge1": -0.87, "Ge2": -0.87, "Ge3": -0.94}, "mean_basin_volumes_Å3": {"Y": 15.9, "Co": 18.2, "Ge": 22.9}}, "structure": {"cell": {"a": 4.019, "b": 4.205, "c": 7.034}, "sites": [["Y", "1a", 0, 0, 0], ["Y", "1b", 0, 0.5, 0.4946], ["Co", "1c", 0.5, 0, 0.3078], ["Ge", "1c", 0.5, 0, 0.6363], ["Ge", "1d", 0.5, 0.5, 0.1809], ["Ge", "1d", 0.5, 0.5, 0.8284]], "relaxed_in": "r²SCAN", "starting_structure": "a calculated one from the Alexandria database"}, "ground_state": {"method": "r²SCAN", "program": "our DFT code", "energy_above_hull_meV_per_atom": 86, "magnetic_order": "antiferromagnetic"}, "notes_on_the_results": {"notes": ["The remaining notes are on the crystal's structure and ground state.", "Against the structure on which the magnetic orders were first compared, the lowest one's relaxation shifts atoms by up to 0.06 Å."]}, "run_times": {"this_property": ["Our DFT code, r²SCAN single point with Bader charges (12 atoms, 360 k-points, spin-polarised): 87 s on 16 vCPUs (AMD EPYC)."]}}